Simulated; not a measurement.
{"formula": "La3CTe2", "space_group": "C2/c", "property": "optical response and colour of a metal", "method": {"name": "r²SCAN+rVV10", "program": "dft", "known_error": "In our tests on 21 metals, its reflectance near 633 nm missed the measured one by 4 percentage points in the median, but by 19 to 28 in copper, TiN and AuAl₂, and in an earlier test by 38 in VN."}, "notes": ["The spectrum is that of independent particles, without local fields or spin–orbit coupling. The free electrons' damping isn't calculated, but taken as 0.1 eV. The transitions between bands are smeared by 0.1 eV, and their lifetimes, which would smooth peaks and dips, are left out.", "A reflectance is a flat surface's at normal incidence, and the colour is that of its mirror reflection in daylight. They and ε are means over polarisations. The film is free-standing and has that mean ε, and the sunlight is AM1.5G. The sphere is far smaller than the wavelength, and a value for a range is a mean over photon energy. The dip is the lowest clear local minimum from 390 to 750 nm, and its place is only rough.", "r²SCAN+rVV10 misplaces the f levels of La, so the transitions from or to them are unreliable.", "The lowest plasmon is taken as the first energy at which ε₁ rises through zero with an ε₂ under 2, or under 5 if that zero is sharp. The strongest peak of energy loss can lie far higher."], "structure": {"cell": {"a": 14.189, "b": 6.369, "c": 8.227, "beta": 106.74}, "sites": [["La", "4e", 0, 0.0515, 0.25], ["La", "8f", 0.1295, 0.4986, 0.5659], ["C", "4e", 0, 0.4432, 0.25], ["Te", "8f", 0.1792, 0.0017, 0.0893]], "relaxed_in": "r²SCAN+rVV10", "starting_structure": "a calculated one from the Alexandria database"}, "values": {"unscreened_plasma_energy_of_free_electrons_eV": 2.61, "least_unscreened_plasma_energy_over_polarisations_eV": 2.22, "polarisation_of_plasmon_and_onset": "in the direction in which the crystal conducts best", "lowest_plasmon_eV": 1.04, "interband_onset_eV": null, "width_of_clear_window_above_plasmon_eV": 0.27, "reflectance_percent": {"450 nm": 30, "550 nm": 32, "633 nm": 33, "650 nm": 33}, "permittivity_at_633_nm": {"ε1": 10, "ε2": 7.2}, "dip_in_reflectance": {"wavelength_nm": 510, "reflectance_percent": 29}, "interband_ε2": {"0.5 eV": 11, "0.75 eV": 2.1, "1 eV": 1.4, "1.25 eV": 1.6, "1.5 eV": 2.7, "2 eV": 7.5, "3 eV": 7.3, "5 eV": 9.0}, "colour_CIELAB": {"L*": 63, "a*": 3, "b*": 2, "C*": 4}, "sunlight_absorbed_by_an_opaque_piece_percent": 68, "daylight_through_a_10_nm_film_percent": 47, "width_of_hyperbolic_range_eV": 0.01, "absorption_of_a_small_sphere_in_water_um2_per_um3": {"400 to 700 nm": 10, "700 to 1350 nm": 5.1}, "mean_interband_ε2_from_800_to_2500_nm": 2.7}, "ground_state": {"method": "r²SCAN+rVV10", "program": "dft", "energy_above_hull_meV_per_atom": 90, "magnetic_order": "none"}, "notes_on_the_results": {"notes": ["The free electrons' plasma energy is 2.61 eV (2.9 at 9° from c, 2.7 along b and 2.2 nearly perpendicular to the bc plane). The plasmon is given for light polarised in the direction in which the crystal conducts best. With the transitions between bands, the lowest plasmon lies at 1.04 eV, where that polarisation's ε₁ rises through zero and ε₂, with the free electrons' part, is 1.4.", "Up to 8 eV, the mean ε₂ of the transitions between bands has local peaks of 8.0 at 2.2 eV and 9.2 at 4.7 eV. For light polarised in the direction in which the crystal conducts best, the ε₂ of the transitions between bands is already over 1 at 0.3 eV, the lowest energy that is looked at, so no onset is given. But it falls under 1 higher up. Counting only energies below 5 eV, it stays there longest from 0.84 eV, and that stretch ends at 1.31 eV. It stays under 1 from the plasmon up to 1.31 eV, which is a clear window of 0.27 eV.", "Between 0.5 and 5 eV, a small sphere of it in water absorbs with its most prominent peak at 0.93 eV, where its cross-section for each volume is 24 μm² per μm³ and ε is −3.3 + 1.7i for the polarisation that absorbs most. By 5 eV that cross-section has risen further, to 40. The sphere's plasmon needs ε₁ near −3.5 and a small ε₂.", "From 5.58 eV to 6.46 eV, ε₁ is negative for one polarisation and positive for another, and that is the widest of several such stretches. But to count as hyperbolic it has to be larger in size than ε₂ in both, and no such range is 0.05 eV wide. Within that stretch it comes nearest at 6.37 eV, where ε is −0.66 + 7.7i nearly perpendicular to the bc plane and 0.67 + 7.8i at 5° from c."]}, "run_times": {"this_property": ["r²SCAN+rVV10 single point with independent-particle optics (12 atoms, 192 k-points, 240 bands, k·p interpolation between the k-points): 1.7 min on 16 vCPUs (AMD EPYC)."]}}